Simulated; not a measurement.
{"step": "RuO3* → RuO2* + O*", "covered_by": "CO*, 8 in the cell, or 7.9 a nm²", "face": "Ru(0001)", "about": "Part of a network of reactions for the thermal atomic layer deposition of Ru on itself. The slab was cut from the crystal at rev-vdW-DF2's lattice (a = 2.711, c = 4.276 Å), and is 6.4 Å thick, with its lowest 50% of atoms held. In rev-vdW-DF2's tests of this slab with Cl, CO and an adatom, a finer k-mesh than the energies' moved an energy of adsorption by up to 0.01 eV (0.5%), a wider cell (where the site was the same) by 0.01 eV (0.6%), and more held layers by 0.07 eV (3.3%), where the percentages are of those energies' mean size.", "method": "Plane-wave PAW DFT in our DFT code. rev-vdW-DF2 made the structures and vibrations, from starts that learned potentials proposed, and r²SCAN+rVV10, optB88-vdW and RPBE are single points on those structures. optB88-vdW is close kin to rev-vdW-DF2, so their agreement shows little. RPBE has no dispersion, so it binds large fragments too weakly, to the slab and to each other. A star marks what is adsorbed. Energies are electronic, with no zero-point energy unless they say so. PET-MAD ran with D3 dispersion. The slab is Ru64, with its lowest 32 atoms held, in a cell of 1.02 nm² by 22.5 Å, with a dipole correction. Its k-mesh is 2×2 shifted for structures and 3×3 shifted for energies, which are extrapolated from a Gaussian smearing of 0.2 eV. Each energy had a search for lower electronic states. rev-vdW-DF2's also tested for a magnet, and the other methods have spin only where it found one. In a bond or a structure the slab's atoms are marked (s) and the layer's (l), and z is from the slab's highest atom under the layer alone. Atoms count as bonded within 1.22 times the sum of their covalent radii plus 0.1 Å, and hollows of different stacking aren't told apart. Wavenumbers are with the slab held still, so by the reduced mass the stretch of a bond to one of its atoms is too low, by up to about half where that atom is much the lighter. The layer is held still too, so the stretch of a heavy atom's bond to one of its light atoms can be several times too low. The layer's copies are spectators, and whatever the equation names is added to them. Every structure has that same count, which stay whole on the slab but are arranged anew, and its energy is taken against the layer alone, as its own search arranged it, which needn't be the lowest way. What is added can squeeze the spectators into the rest of a small cell, which can cost more than on a wide face at this coverage. Only a metal atom that is added, bare or in a complex, may bond to spectators, and not if one of its ligands is their like. Any other bond to one counts as another species, and so as another step. Whether such a layer would form, or last at a process's temperature, isn't tested here. Each reactant and product is at its lowest found, in a cell of its own with the whole layer.", "the_layer_alone_in_rev-vdW-DF2": {"copies_by_their_bonds": {"C to 1 Ru": 8}}, "search": "The learned potential PET-MAD began 18 scans and 40 guesses with the bonds half made, tried tops in 112 further arrangements of the spectators, and refined the lowest. DFT tried 2 of its lowest paths, and a lower one may exist. Moves between sites, of the spectators too, are taken to be faster than the step.", "known_errors": ["Against 15 barriers of small molecules on Ru, Rh, Ir and NiAl, derived from measurements (three are those of functionals that match molecular beams, one of them RPBE), the mean absolute error was 0.41 eV (46% of the mean size) in rev-vdW-DF2, 0.50 (55%) in r²SCAN+rVV10, 0.35 (39%) in optB88-vdW and 0.16 (18%) in RPBE. On average rev-vdW-DF2 put the 7 from the gas 0.56 eV (77%) too low, the 5 splittings on the surface 0.29 eV (31%) too low and the 3 recombinations 0.28 eV (22%) too high. In rev-vdW-DF2, 29 differences between them of over 0.2 eV (0.87 on average) were 58% off, and 86% had the right sign. So rev-vdW-DF2 missed our pass mark (0.2 eV and 25%, with differences under 50% off and 85% right in sign). RPBE met it. Trends between faces are barely tested. No measured case had a halogen, a precursor or a large ligand, or was on Mo or a silicide.", "In all 26 whole reactions that were checked against tabulated enthalpies (of metal halides, carbonyls and RuO₄), all four methods put the way from the gaseous precursor to the film too far uphill, by a mean 1.6 to 1.9 eV a molecule (47% to 57% of the mean size). Their spread doesn't show this error, and how it's shared among the steps is unknown.", "That check is of clean faces. Among spectators only two values were checked, water's binding among O on Ru and CO's barrier to burning among O on Rh (with 0.44 of a layer, against the measured 0.5), and the mean absolute error was 0.18 eV (20% of the mean size) in rev-vdW-DF2, 0.33 (37%) in r²SCAN+rVV10, 0.18 (21%) in optB88-vdW and 0.27 (30%) in RPBE. These are too few for a pass.", "A lower arrangement may exist. A fragment that is no step's reactant has seldom had such a start.", "Of 161 random states and tops on covered faces, a search twice as long from another seed found one lower by over 0.1 eV for 29 (18%), by 1.12 eV at most, and only a higher one for 25. It found one for 1 of the 2 that had none.", "In 14 random cases with no spin in the narrower cells, VASP's r²SCAN+rVV10 gave the saddles' heights over their two ends within 0.008 eV of this program's on average (1.0% of their mean size), and 0.04 eV at worst."], "outcome": "The top is a saddle that was converged on DFT's forces, with a negative curvature along its mode. DFT relaxations from its two sides gave the structures before and after it. Those could stop at 0.05 eV/Å, so either may be a shelf and no true minimum.", "top_above_the_reactants_eV": {"covered": {"rev-vdW-DF2": 0.02, "r²SCAN+rVV10": 0.13, "optB88-vdW": -0.01}, "clean": {"rev-vdW-DF2": 0.35, "r²SCAN+rVV10": 0.37, "optB88-vdW": 0.34, "RPBE": 0.48}}, "top_above_the_free_molecule_eV": {"covered": {"rev-vdW-DF2": -3.96, "r²SCAN+rVV10": -4.39, "optB88-vdW": -3.77, "RPBE": -1.65, "range": "2.74 eV, 80% of their mean size (0.62 eV without RPBE)", "signs": "agree"}, "clean": {"rev-vdW-DF2": -4.58, "r²SCAN+rVV10": -5.23, "optB88-vdW": -4.53, "RPBE": -3.08}}, "top_above_the_products_eV": {"covered": {"rev-vdW-DF2": 0.97, "r²SCAN+rVV10": 1.03, "optB88-vdW": 0.82, "RPBE": 0.29, "range": "0.74 eV, 95% of their mean size (0.21 eV without RPBE)"}, "clean": {"rev-vdW-DF2": 1.1, "r²SCAN+rVV10": 1.21, "optB88-vdW": 1.1, "RPBE": 0.88}}, "reaction_energy_eV": {"covered": {"rev-vdW-DF2": -0.95, "r²SCAN+rVV10": -0.9, "optB88-vdW": -0.83, "signs": "agree"}, "clean": {"rev-vdW-DF2": -0.76, "r²SCAN+rVV10": -0.84, "optB88-vdW": -0.76, "RPBE": -0.4}}, "rise_of_the_top_from_the_clean_face_eV": {"rev-vdW-DF2": 0.63, "r²SCAN+rVV10": 0.84, "optB88-vdW": 0.76, "RPBE": 1.43, "range": "0.80 eV, 87% of their mean size (0.21 eV without RPBE)", "signs": "agree"}, "rates": {"about": "By transition-state theory, at kT/h over the highest in free energy of the top and the two sides, with no tunnelling, diffusion or count of equivalent paths. Where two fragments meet, a constant is per site, and is to be multiplied by both coverages. The adsorbate's atoms vibrate harmonically on a rigid slab, with imaginary modes and those under 50 cm⁻¹ raised to that, which understates the entropy of what is loosely bound. They leave out the layer's own vibrations and the entropy of its arrangements.", "°C": [200, 300, 400], "forward": {"rev-vdW-DF2_zero_point_change_to_the_top_eV": -0.04, "rev-vdW-DF2_prefactor_over_the_top_at_300_°C_per_s": "2.4e+13", "log10_rate_constant_per_s": {"rev-vdW-DF2": [13.0, 13.1, 13.1], "r²SCAN+rVV10": [12.4, 12.6, 12.8], "optB88-vdW": [13.0, 13.1, 13.1], "RPBE": [13.0, 13.1, 13.1], "range": [0.6, 0.5, 0.3], "range_without_RPBE": [0.6, 0.5, 0.3]}}, "backward": {"rev-vdW-DF2_zero_point_change_to_the_top_eV": -0.02, "rev-vdW-DF2_prefactor_over_the_top_at_300_°C_per_s": "2.1e+13", "log10_rate_constant_per_s": {"rev-vdW-DF2": [2.6, 4.5, 5.8], "r²SCAN+rVV10": [2.5, 4.4, 5.8], "optB88-vdW": [3.9, 5.6, 6.7], "RPBE": [7.1, 8.2, 9.0], "range": [4.6, 3.8, 3.2], "range_without_RPBE": [1.4, 1.2, 0.9]}}, "from_the_gas": {"about": "Of an ideal gas that is trapped at every collision, and then either leaves or takes this step, on 15 sites a nm². It assumes a free way to where the path begins, which may be a ready hole in the layer, so the real chance may be orders of magnitude lower.", "collisions_per_site_and_s_at_10_Pa": [6600.0, 6000.0, 5500.0], "log10_chance_per_collision_if_the_way_in_is_free": {"rev-vdW-DF2": [0.0, 0.0, 0.0], "r²SCAN+rVV10": [0.0, 0.0, 0.0], "optB88-vdW": [0.0, 0.0, 0.0], "RPBE": [0.0, 0.0, 0.0], "range": [0.0, 0.0, 0.0], "range_without_RPBE": [0.0, 0.0, 0.0]}}}, "in_rev-vdW-DF2": {"apart": {"RuO3*": "Ru to 3 Ru; O to 1 Ru (×3)", "RuO2*": "Ru to 4 Ru; O to 1 Ru (×2)", "O*": "O to 3 Ru"}, "along_the_path": {"before": {"eV_against_the_top_on_the_structures_mesh": -0.04, "parting_Ru1–O4_Å": 2.0, "bonded": "Ru to 3 Ru; O to 1 Ru; O to 2 Ru"}, "top": {"eV_against_the_top_on_the_structures_mesh": 0.0, "parting_Ru1–O4_Å": 2.22, "bonded": "Ru to 3 Ru; O to 1 Ru; O to 2 Ru"}, "after": {"eV_against_the_top_on_the_structures_mesh": -0.63, "parting_Ru1–O4_Å": 3.08, "bonded": "Ru to 3 Ru; O to 1 Ru; O to 3 Ru"}}, "at_the_top": {"bonds_to_the_slab_Å": {"Ru1–Ru(s)": [2.5, 2.66, 2.87], "O3–Ru(s)": [1.95], "O4–Ru(s)": [1.97, 2.1]}, "own_bonds_Å": {"Ru1–O2": 1.67, "Ru1–O3": 1.84, "Ru1–O4": 2.22}, "bader_charge_e": -0.97, "bader_charges_e": {"Ru1": 1.22, "O2": -0.59, "O3": -0.76, "O4": -0.84}, "work_function_eV": {"the_layer_alone": 6.34, "with_it": 6.63}, "wavenumbers_cm-1": "195i 86 96 146 152 214 240 322 453 521 638 939", "to_the_nearest_spectators_Å": ["O3–C(l) 2.95", "O2–O(l) 3.05", "O3–C(l) 3.13"], "structure_Å": "Ru1 0.00 0.00 2.05; O2 -0.71 0.94 3.23; O3 1.71 -0.65 1.88; O4 -0.69 -2.00 1.40; Ru(s) -0.98 -0.77 -0.11; Ru(s) 1.79 -0.74 -0.07; Ru(s) 0.39 1.54 -0.09; Ru(s) 0.41 -3.12 0.00; C(l) 1.85 -3.58 1.53; O(l) -1.20 3.94 3.01; C(l) 4.51 0.67 1.48"}}, "notes": ["Where a top lies below the reactants or the products, the barrier is only the rise to the higher of those."], "doubts": ["The barrier to getting through the layer from the gas has no estimate here, and may be what limits this step."], "run_times": ["a search for a fragment's layers with the learned potential PET-MAD (104 atoms): 2,716 s on 16 vCPUs (AMD EPYC).", "anneals by molecular dynamics, and relaxations with a learned potential, and not DFT (80 atoms): 136 s on one shared H100.", "relaxations with a learned potential, and not DFT (80 atoms): 2 s on one shared H100.", "rev-vdW-DF2 relaxation of a slab in our DFT code, 4 runs (80 atoms): 74 to 128 s each on 16 vCPUs (AMD EPYC).", "rev-vdW-DF2 single point on a slab in our DFT code, with a search for lower electronic states, 3 runs (80 to 84 atoms): 24 to 325 s each on 16 vCPUs (AMD EPYC).", "a search for a fragment's poses with the learned potential PET-MAD (68 atoms): 134 s on 16 vCPUs (AMD EPYC).", "a search for a step's saddles with the learned potential PET-MAD, 2 runs (68 to 84 atoms): 539 to 1,722 s each on 16 vCPUs (AMD EPYC, Intel Xeon).", "a search for a fragment's poses among spectators with the learned potential PET-MAD (84 atoms): 348 s on 16 vCPUs (Intel Xeon).", "rev-vdW-DF2 search for a saddle and its ends in our DFT code, with the learned potential PET-MAD choosing the steps (84 atoms): 1,493 s on 16 vCPUs (Intel Xeon).", "r²SCAN+rVV10 single point on a slab in our DFT code, with a search for lower electronic states, 2 runs (80 to 84 atoms): 116 to 146 s each on 16 vCPUs (AMD EPYC).", "optB88-vdW single point on a slab in our DFT code, with a search for lower electronic states, 2 runs (80 to 84 atoms): 41 to 77 s each on 16 vCPUs (AMD EPYC, Intel Xeon).", "RPBE single point on a slab in our DFT code, with a search for lower electronic states, 2 runs (80 to 84 atoms): 36 to 89 s each on 16 vCPUs (AMD EPYC, Intel Xeon).", "rev-vdW-DF2 force constants of an adsorbate by finite differences in our DFT code (84 atoms): 301 s on 16 vCPUs (AMD EPYC)."]}